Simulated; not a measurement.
{"formula": "Eu3InO", "space_group": "Pm-3m", "property": "dilute substitutional solute", "of": {"solute": "Si"}, "method": {"name": "r²SCAN+rVV10 supercell, relaxed in a fixed cell and corrected for its strain", "program": "dft", "known_error": "In pure non-magnetic metals, plain r²SCAN missed 22 measured heats of solution by 0.13 eV on average and up to 0.5, 32 changes of volume by 0.6 Å³ and up to 3.8, with transition metals' the worst, and 18 bindings with a vacancy by 0.07 eV and up to 0.2, and all three heats at saturation were 0.3 to 0.7 eV too high; no compound was checked; no magnet was checked in this functional."}, "notes": ["One atom of Si took the place of one of In or Eu or O in a ferromagnetic supercell of 50 atoms that repeats every 11.2 Å, and the atoms were relaxed in the fixed cell. Each of three unlike sites was calculated.", "The remaining notes are on the crystal's structure and ground state.", "r²SCAN puts Eu's filled 4f levels too high, which narrows the gap of a compound of divalent Eu or closes it, and its volume can be 5% too small. It also binds trivalent Eu too weakly, by about 0.6 eV for each Eu atom beyond its usual error, in our test against measurement."], "caution": "Some of these results are doubtful; see the notes after them.", "values": {"replaces": "In", "heat_of_solution_from_its_element_eV": -1.66, "chemical_potential_of_the_replaced_atom_for_that_heat_from_its_element_eV": -1.59, "heat_of_solution_at_saturation_eV": 0.14, "change_of_volume_Å3_per_solute_atom": -10.4, "solute_moment_μB": -0.2}, "structure": {"cell": {"a": 4.996}, "sites": [["Eu", "3c", 0, 0.5, 0.5], ["In", "1a", 0, 0, 0], ["O", "1b", 0.5, 0.5, 0.5]], "relaxed_in": "r²SCAN+rVV10", "starting_structure": "a calculated one from the Materials Project"}, "ground_state": {"method": "r²SCAN+rVV10", "program": "dft", "energy_above_hull_meV_per_atom": 0, "magnetic_order": "ferromagnetic", "kind_of_order_is_decided_in_this_method": false}, "notes_on_the_results": {"notes": ["Its heat of solution on In is −1.66 eV, counted from Si (space group Fd-3m), so dissolving it gives off heat. That is for the growth of the host that favours the solute most, with a chemical potential, counted from the element at 0 K, of −1.59 eV for In, in equilibrium with elemental Eu and solid EuO from the Materials Project. The heat would be 1.63 eV on Eu and 1.84 eV on O, in the growth that favours each. So those differences needn't be site preferences. The Si prefers the site of In to that of O by 3.58 eV where the host is grown poorest in In, the site of In to that of Eu by 2.56 eV where it is poorest in Eu, and the site of In to that of O by 3.41 eV where it is poorest in O. At saturation the heat on In is 0.14 eV, with chemical potentials, counted from the elements at 0 K, of −1.69 eV for Si and −1.49 eV for In, in equilibrium with solid Eu₃SiO (structure by analogy). That heat depends on how stable solid Eu₃SiO really is, for which only a predicted structure was used. The higher the heat at saturation, the less dissolves.", "With the Si on In, relaxing moves the nearest atoms: 12 Eu by 0.06 Å inwards. The Si stays on the site, and as nearest neighbours has 12 Eu at 3.48 Å. By the cell's stress and the host's bulk modulus, each atom of Si would shrink the crystal by 10.4 Å³, or 42% of a mean atom's volume. The Si has a moment of 0.25 μB, against the host's. It changes the crystal's net moment by −0.47 μB.", "On Eu the Si would change the volume by −9.1 Å³, has next to no moment, and has 2 O at 1.81 to 3.06 Å. On O it would change the volume by +48.4 Å³, has next to no moment, and has 6 Eu at 2.73 Å.", "No site between the atoms was calculated. Each cell was relaxed again after the Si had been pushed 0.3 Å off its place, so that no symmetry could hold it. That lowered the cell's energy by 0.36 eV for the lone Si on Eu, and the results above are for that form. A lower form may still have been missed. Zero-point motion and the entropy of vibrations are left out.", "The remaining notes are on the crystal's structure and ground state.", "The magnetic order is undecided, since the lowest states are too close to rank with confidence.", "r²SCAN+rVV10 can choose the wrong magnetic order in a metal."]}, "run_times": {"this_property": ["Choice of a supercell: 2 s on 16 vCPUs (AMD EPYC).", "r²SCAN+rVV10 single point, 3 runs (5 atoms, 1,440 k-points, spin-polarised): 1.7 to 2.3 min each on 4 vCPUs (Intel Xeon), summing to 6.3 min.", "r²SCAN+rVV10 single point, 3 runs (50 atoms, 144 k-points, spin-polarised): 15 to 22 min each on 16 vCPUs (Intel Xeon), summing to 57 min.", "r²SCAN+rVV10 single point (50 atoms, 144 k-points, spin-polarised): 18 min on 32 vCPUs (Intel Xeon).", "r²SCAN+rVV10 relaxation in a fixed cell, 10 runs (50 atoms, 18 k-points, spin-polarised): from 2.9 min (4 steps) to 13 min (5 steps) on 16 vCPUs (Intel Xeon), summing to 55 min.", "Together these used 40 vCPU-hours.", "Its runs, timed or not, include those on the perfect crystal, but not any shared ones behind its elements' energies and its competing phases."]}}